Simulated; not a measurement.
{"molecule": "GaCl3(OH2)", "what": "The cross section and rate for the ionisation of aquatrichlorogallium by electrons, with its polarisability, in the gas", "formula": "H2Cl3GaO", "ligands": {"OH2": "aqua"}, "about": "Each species is calculated as one molecule in vacuum, in its lowest form found. Molecules are chosen to fill series, and some have never been made.", "series": ["The ions of MCl3(OH2), in the gas", "The ions of Ga(OH2)X3, in the gas", "The ions of GaCl3L (L neutral), in the gas", "The ions of GaClₙ(OH2), in the gas"], "method": {"structure": "The lowest form found of the neutral, a singlet, from starts that the learned potential OrbMol-v2 proposed. It was relaxed in ωB97X-D3(BJ), in PySCF.", "cross_section": "The binary-encounter-Bethe (BEB) model of Kim and Rudd (Phys. Rev. A 50, 3954), a formula with no fitted constant, on the binding and kinetic energies of Hartree–Fock orbitals from PySCF 2.15.1. Those are in def2-TZVP. The level with the largest share (93%) of the orbital that ωB97X-D3(BJ)'s ion lacks is moved to ωB97M-V's vertical ionisation energy, as is any that lies above that, and the others keep Hartree–Fock's energies, which are often too deep. The rates depend strongly on those levels, so they're rougher than the peak. It's the total over all the ions that a collision gives, but leaves out excitation followed by autoionisation. Orbitals of like energies are listed together. Atoms beyond Ne have that basis uncontracted, and SBKJC core potentials, after Huo and Kim (Chem. Phys. Lett. 319, 576). Ionisation from those cores is left out.", "on_G₀W₀'s_levels": "The same sum, on ωB97X-D3(BJ)'s orbitals in that basis, with their binding energies from PySCF's G₀W₀ (density-fitted, by analytic continuation), and with no level moved. Each estimates a band of the photoelectron spectrum, without spin–orbit coupling, though beyond about 20 eV a real band often breaks up into satellites. Levels that DFT puts deeper than 40 eV only keep DFT's energies, and are marked so. A level's make-up is Löwdin's, in the free atoms' orbitals.", "dipole_and_polarisability": "ωB97M-V without its VV10 term, in PySCF, with all electrons in x2c-TZVPPall and diffuse functions. The polarisability is the electronic part alone, from the dipole in small static fields."}, "checks_against_measurements": ["On 13 measured peak cross sections of main-group molecules (etchants, CO2 and halides of Si, Ga, Ge and Sn), BEB on Hartree–Fock's levels is off by a mean of 1.54 Å² (20.6%), and it misses the limits that were set beforehand (20% in values, 50% in their differences, and 85% of those with the right sign). Its mean signed error is -9.8%, and its largest is 3.71 Å². Its differences between related molecules are 38% off, and 10 of the 11 that are clearly not zero have the right sign. On those 13, BEB on G₀W₀'s levels is off by 22.7%, and misses the limits too. On 7 more (alcohols, oxides of nitrogen and C2H2), which are too few to judge, the two are off by 12.5% and 20.6%, or 16.1% and 19.5% with a rough value for SiMe4.", "The rates, and the cross sections away from the peak, aren't checked.", "On 240 measured photoelectron bands up to 20 eV, of 50 small closed-shell molecules with no metal (matched in order), G₀W₀ is off by a mean of 0.24 eV (1.6%) and at most 1.0 eV, which passes the limit of 3% that was set beforehand. On 58 measured first bands of closed shells, many with heavy atoms, G₀W₀ is off by a mean of 0.15 eV (1.3%) and at most 0.5 eV, which passes the limit of 3% that was set beforehand. Radicals' aren't checked.", "On 16 measured polarisabilities (of hydrides, halides, three metallocenes and OsO4), ωB97M-V is off by a mean of 0.31 Å³ (3.6%), which passes the limit of 6% that was set beforehand, as do its trends. It had no case like this one, so this counts as unchecked."], "vertical_ionisation_energy_eV": {"ωB97M-V": 11.37, "PBE0-D3(BJ)": 10.85, "r²SCAN-D4": 10.54, "B2GP-PLYP-D3(BJ)": 11.2, "CCSD(T)": 11.46}, "Hartree–Fock_orbitals_[binding_eV,kinetic_eV,electrons]": [[12.2, 24.2, 2, "moved to the ionisation energy"], [12.5, 26.4, 6], [12.7, 25.0, 2], [13.0, 25.2, 2], [14.0, 24.9, 4], [15.8, 33.1, 2], [17.9, 55.9, 2], [19.9, 53.2, 2], [22.7, 50.1, 2], [28.9, 29.5, 4], [29.6, 24.0, 2], [34.0, 343.3, 10], [40.1, 72.9, 2], [125.0, 166.7, 6], [181.0, 88.5, 2], [562.8, 794.4, 2]], "BEB_cross_section_Å²": {"12 eV": 0.0701, "15 eV": 1.55, "20 eV": 4.76, "30 eV": 9.12, "50 eV": 12.8, "70 eV": 13.7, "100 eV": 13.4, "200 eV": 10.8, "500 eV": 6.49, "1000 eV": 4.01}, "its_peak": {"eV": 76, "Å²": 13.7}, "BEB_rate_coefficient_for_Maxwellian_electrons_m³_per_s": {"kT = 2 eV": {"value": 2e-16, "with_the_methods'_highest_and_lowest_ionisation_energies": [1.9e-16, 2.3e-16]}, "kT = 3 eV": {"value": 2.1e-15, "with_the_methods'_highest_and_lowest_ionisation_energies": [2.1e-15, 2.3e-15]}, "kT = 5 eV": {"value": 1.6e-14, "with_the_methods'_highest_and_lowest_ionisation_energies": [1.6e-14, 1.7e-14]}, "kT = 10 eV": {"value": 9e-14, "with_the_methods'_highest_and_lowest_ionisation_energies": [9e-14, 9.3e-14]}}, "on_G₀W₀'s_levels": {"G₀W₀_levels_[binding_eV,kinetic_eV,electrons,make-up]": [[11.6, 25.6, 4, "99% Cl 3p"], [11.9, 27.7, 6, "98% Cl 3p"], [12.2, 27.8, 2, "85% Cl 3p"], [13.3, 26.4, 4, "84% Cl 3p"], [14.8, 44.2, 2, "42% O 2p, 41% Cl 3p"], [16.2, 49.8, 2, "60% O 2p, 21% Cl 3p"], [18.3, 50.2, 2, "64% O 2p"], [21.5, 51.7, 2, "70% O 2p, 27% H 1s"], [24.5, 81.6, 4, "70% Cl 3s"], [25.2, 84.5, 2, "67% Cl 3s"], [27.7, 352.7, 4, "100% Ga 3d"], [27.8, 283.1, 6, "81% Ga 3d"], [35.2, 72.6, 2, "70% O 2s, 23% H 1s"], [106.9, 165.5, 6, "100% Ga 3p", "DFT's"], [157.7, 87.8, 2, "100% Ga 3s", "DFT's"], [526.1, 793.8, 2, "100% O 1s", "DFT's"]], "BEB_cross_section_Å²": {"12 eV": 0.105, "15 eV": 2.11, "20 eV": 5.62, "30 eV": 10.3, "50 eV": 14.1, "70 eV": 14.9, "100 eV": 14.5, "200 eV": 11.7, "500 eV": 7.13, "1000 eV": 4.42}, "its_peak": {"eV": 74, "Å²": 14.9}, "BEB_rate_coefficient_for_Maxwellian_electrons_m³_per_s": {"kT = 2 eV": 2.6e-16, "kT = 3 eV": 2.6e-15, "kT = 5 eV": 1.9e-14, "kT = 10 eV": 1e-13}, "agreement": "Its first level, at 11.53 eV, is 1% above ωB97M-V's vertical ionisation energy without its spin–orbit shift. Its peak is 9% above that on Hartree–Fock's levels, and its rate at kT = 3 eV is 27% above theirs."}, "in_ωB97M-V": {"dipole_moment_D": 4.46, "mean_polarisability_Å³": 11.4}, "atoms_in_ωB97X-D3(BJ)_Å": "Ga 0.000 0.000 0.000; Cl 1.036 -0.764 -1.717; Cl -0.485 2.091 0.007; Cl 0.313 -0.962 1.869; O -1.883 -0.636 -0.607; H -1.808 -1.085 -1.461; H -2.455 0.135 -0.726", "run_times": ["ωB97X-D3(BJ) relaxations of a neutral species, with its vibrations, and its single points in four functionals and with spin–orbit coupling, and its ions at that structure, its Hartree–Fock orbitals and its dipole in small fields, in PySCF (7 atoms): 906 s on 4 vCPUs (AMD EPYC).", "ωB97X-D3(BJ) single points of a neutral and its cation, with the neutral's Hartree–Fock orbitals and G0W0 levels, in PySCF (7 atoms): 104 s on 4 vCPUs (AMD EPYC)."]}